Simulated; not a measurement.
{"series": "H on O in Zn₂SnO₄", "what_changes": "the dopant's concentration, and with it the shape of its ordered array", "about": "These values are gathered from the members' own records, and the series may have further members that aren't given here. A pair of members is compared in the methods that have both. The methods disagree on it if two put it in opposite orders, each by more than any stated margin, and it's otherwise too close to tell if one is within that margin. Signs are counted likewise. A percentage is null where the mean size is within the margin. Agreement between methods doesn't show that they're right.", "quantities": [{"quantity": "free electrons for each dopant, with holes negative", "methods_and_checks": ["Plane-wave PAW calculations in VASP 6.6.1 (our patched build) of ordered supercells with the undoped lattice, on r²SCAN's structures (with rVV10 in a layered host), with no spin–orbit coupling. Our own script unfolds their bands onto the host's."], "members": [{"member": "1.56% of the O sites (7.7×10²⁰ cm⁻³)", "note": "It takes the site O 8d, beside 3 Zn and 1 Sn. In r²SCAN, TASK and LAK its effect on the Fermi level is uncertain.", "r²SCAN": 1.0, "TASK": 1.0, "LAK": 1.0}, {"member": "3.12% of the O sites (1.5×10²¹ cm⁻³)", "note": "It takes the site O 8d, beside 3 Zn and 1 Sn. In HSE06, r²SCAN, TASK and LAK its effect on the Fermi level is uncertain. In TASK it mixes so much with the band that its mass is rough.", "HSE06": 1.0, "r²SCAN": 1.0, "TASK": 1.0, "LAK": 1.0}, {"member": "6.25% of the O sites (3.1×10²¹ cm⁻³)", "note": "It takes the site O 8d, beside 3 Zn and 1 Sn. In HSE06, r²SCAN, TASK and LAK its carriers are neither clearly free nor clearly bound. In r²SCAN a band edge isn't well defined."}], "agreement": {"margin": 0.15, "all methods": {"on_each_member's_sign": {"agree": 2, "disagree": 0}, "on_each_pair's_order": {"agree": 0, "disagree": 0, "too_close_to_tell": 1}}, "TASK against r²SCAN": {"on_each_member's_sign": {"agree": 2, "disagree": 0}, "on_each_pair's_order": {"agree": 0, "disagree": 0, "too_close_to_tell": 1}, "mean_difference": 0.0, "mean_absolute_difference_as_percent_of_the_mean_size": 0.0, "mean_absolute_difference_in_changes_between_members_as_percent_of_their_mean_size": null}, "LAK against r²SCAN": {"on_each_member's_sign": {"agree": 2, "disagree": 0}, "on_each_pair's_order": {"agree": 0, "disagree": 0, "too_close_to_tell": 1}, "mean_difference": 0.0, "mean_absolute_difference_as_percent_of_the_mean_size": 0.0, "mean_absolute_difference_in_changes_between_members_as_percent_of_their_mean_size": null}}}, {"quantity": "the change in the gap between the host's band edges, at the undoped lattice, in eV", "methods_and_checks": ["Plane-wave PAW calculations in VASP 6.6.1 (our patched build) of ordered supercells with the undoped lattice, on r²SCAN's structures (with rVV10 in a layered host), with no spin–orbit coupling. Our own script unfolds their bands onto the host's. None of these functionals has the carriers' dynamical screening, which narrows a real doped crystal's gap, and only the hybrid has part of their exchange. The gap's narrowing by carriers missed our check: for Si in β-Ga₂O₃ and Zn in GaAs, HSE06 gave only about 12% of that inferred from measurements, and the meta-GGAs about 5%. It missed our check on the differences between one host's dopants. The array's shape matters. For 147 dopants in two shapes of cell, scaled to one concentration, r²SCAN's change of gap differed by a median of 0.012 eV (28% of it), and for one in ten by over 0.04 eV, or more than its own size. The edges are the host's own, at 0.56 of the way from Γ to Z and at Γ, and each is the mean of any states that the dopant splits, at one k-point of the cell. Its own states, a split-off one or another valley may lie further into the gap."], "members": [{"member": "1.56% of the O sites (7.7×10²⁰ cm⁻³)", "note": "It takes the site O 8d, beside 3 Zn and 1 Sn. In r²SCAN, TASK and LAK its effect on the Fermi level is uncertain.", "r²SCAN": 0.13, "TASK": 0.09, "LAK": 0.124}, {"member": "3.12% of the O sites (1.5×10²¹ cm⁻³)", "note": "It takes the site O 8d, beside 3 Zn and 1 Sn. In HSE06, r²SCAN, TASK and LAK its effect on the Fermi level is uncertain. In TASK it mixes so much with the band that its mass is rough.", "HSE06": 0.145, "r²SCAN": 0.284, "TASK": 0.212, "LAK": 0.271}, {"member": "6.25% of the O sites (3.1×10²¹ cm⁻³)", "note": "It takes the site O 8d, beside 3 Zn and 1 Sn. In HSE06, r²SCAN, TASK and LAK its carriers are neither clearly free nor clearly bound. In r²SCAN a band edge isn't well defined.", "HSE06": 0.316, "TASK": 0.399, "LAK": 0.467}], "agreement": {"margin": 0.01, "all methods": {"on_each_member's_sign": {"agree": 3, "disagree": 0}, "on_each_pair's_order": {"agree": 3, "disagree": 0}}, "LAK against TASK": {"on_each_member's_sign": {"agree": 3, "disagree": 0}, "on_each_pair's_order": {"agree": 3, "disagree": 0}, "mean_difference": 0.0537, "mean_absolute_difference_as_percent_of_the_mean_size": 23.0, "mean_absolute_difference_in_changes_between_members_as_percent_of_their_mean_size": 11.0}, "r²SCAN against TASK": {"on_each_member's_sign": {"agree": 2, "disagree": 0}, "on_each_pair's_order": {"agree": 1, "disagree": 0}, "mean_difference": 0.056, "mean_absolute_difference_as_percent_of_the_mean_size": 37.1, "mean_absolute_difference_in_changes_between_members_as_percent_of_their_mean_size": 26.2}, "HSE06 against TASK": {"on_each_member's_sign": {"agree": 2, "disagree": 0}, "on_each_pair's_order": {"agree": 1, "disagree": 0}, "mean_difference": -0.075, "mean_absolute_difference_as_percent_of_the_mean_size": 24.5, "mean_absolute_difference_in_changes_between_members_as_percent_of_their_mean_size": 8.6}}}, {"quantity": "the change in the gap once the lattice is free, in eV", "methods_and_checks": ["Plane-wave PAW calculations in VASP 6.6.1 (our patched build) of ordered supercells with the undoped lattice, on r²SCAN's structures (with rVV10 in a layered host), with no spin–orbit coupling. Our own script unfolds their bands onto the host's. None of these functionals has the carriers' dynamical screening, which narrows a real doped crystal's gap, and only the hybrid has part of their exchange. The gap's narrowing by carriers missed our check: for Si in β-Ga₂O₃ and Zn in GaAs, HSE06 gave only about 12% of that inferred from measurements, and the meta-GGAs about 5%. It missed our check on the differences between one host's dopants. The array's shape matters. For 147 dopants in two shapes of cell, scaled to one concentration, r²SCAN's change of gap differed by a median of 0.012 eV (28% of it), and for one in ten by over 0.04 eV, or more than its own size. The edges are the host's own, at 0.56 of the way from Γ to Z and at Γ, and each is the mean of any states that the dopant splits, at one k-point of the cell. Its own states, a split-off one or another valley may lie further into the gap. To that is added the undoped host's change of gap, in r²SCAN, under the strain that would free the doped cell."], "members": [{"member": "1.56% of the O sites (7.7×10²⁰ cm⁻³)", "note": "It takes the site O 8d, beside 3 Zn and 1 Sn. In r²SCAN, TASK and LAK its effect on the Fermi level is uncertain.", "r²SCAN": 0.108, "TASK": 0.068, "LAK": 0.102}, {"member": "3.12% of the O sites (1.5×10²¹ cm⁻³)", "note": "It takes the site O 8d, beside 3 Zn and 1 Sn. In HSE06, r²SCAN, TASK and LAK its effect on the Fermi level is uncertain. In TASK it mixes so much with the band that its mass is rough.", "HSE06": 0.103, "r²SCAN": 0.243, "TASK": 0.17, "LAK": 0.23}, {"member": "6.25% of the O sites (3.1×10²¹ cm⁻³)", "note": "It takes the site O 8d, beside 3 Zn and 1 Sn. In HSE06, r²SCAN, TASK and LAK its carriers are neither clearly free nor clearly bound. In r²SCAN a band edge isn't well defined.", "HSE06": 0.241, "TASK": 0.324, "LAK": 0.392}], "agreement": {"margin": 0.01, "all methods": {"on_each_member's_sign": {"agree": 3, "disagree": 0}, "on_each_pair's_order": {"agree": 3, "disagree": 0}}, "LAK against TASK": {"on_each_member's_sign": {"agree": 3, "disagree": 0}, "on_each_pair's_order": {"agree": 3, "disagree": 0}, "mean_difference": 0.054, "mean_absolute_difference_as_percent_of_the_mean_size": 28.8, "mean_absolute_difference_in_changes_between_members_as_percent_of_their_mean_size": 13.3}, "r²SCAN against TASK": {"on_each_member's_sign": {"agree": 2, "disagree": 0}, "on_each_pair's_order": {"agree": 1, "disagree": 0}, "mean_difference": 0.0565, "mean_absolute_difference_as_percent_of_the_mean_size": 47.5, "mean_absolute_difference_in_changes_between_members_as_percent_of_their_mean_size": 32.4}, "HSE06 against TASK": {"on_each_member's_sign": {"agree": 2, "disagree": 0}, "on_each_pair's_order": {"agree": 1, "disagree": 0}, "mean_difference": -0.075, "mean_absolute_difference_as_percent_of_the_mean_size": 30.4, "mean_absolute_difference_in_changes_between_members_as_percent_of_their_mean_size": 10.4}}}, {"quantity": "the Fermi level's depth into the conduction band, in eV", "methods_and_checks": ["Plane-wave PAW calculations in VASP 6.6.1 (our patched build) of ordered supercells with the undoped lattice, on r²SCAN's structures (with rVV10 in a layered host), with no spin–orbit coupling. Our own script unfolds their bands onto the host's. The rise of the absorption edge, or of the Fermi level over the valence edge, missed our check: for 10 donors in oxides and GaN, HSE06's was always above the measured one, by a median of 0.24 eV, or 82%, and the meta-GGAs' by 0.23 to 0.29 eV. It had the right order in 39 of the 41 pairs of one lab's samples that differ by over 0.05 eV. Between two shapes of cell, for 120 donors and acceptors in r²SCAN, the dopant's effect on the Fermi level differed by a median of 0.006 eV (2% of its depth), and for one in ten by over 0.04 eV (9%). Its effect on the mass differed by under 4% of the mass for nine in ten."], "members": [{"member": "1.56% of the O sites (7.7×10²⁰ cm⁻³)", "note": "It takes the site O 8d, beside 3 Zn and 1 Sn. In r²SCAN, TASK and LAK its effect on the Fermi level is uncertain.", "r²SCAN": 0.818, "TASK": 0.732, "LAK": 0.803}, {"member": "3.12% of the O sites (1.5×10²¹ cm⁻³)", "note": "It takes the site O 8d, beside 3 Zn and 1 Sn. In HSE06, r²SCAN, TASK and LAK its effect on the Fermi level is uncertain. In TASK it mixes so much with the band that its mass is rough.", "HSE06": 1.113, "r²SCAN": 1.068, "TASK": 0.979, "LAK": 1.067}], "agreement": {"margin": 0.03, "all methods": {"on_each_member's_sign": {"agree": 2, "disagree": 0}, "on_each_pair's_order": {"agree": 1, "disagree": 0}}, "TASK against r²SCAN": {"on_each_member's_sign": {"agree": 2, "disagree": 0}, "on_each_pair's_order": {"agree": 1, "disagree": 0}, "mean_difference": -0.0875, "mean_absolute_difference_as_percent_of_the_mean_size": 9.3, "mean_absolute_difference_in_changes_between_members_as_percent_of_their_mean_size": 1.2}, "LAK against r²SCAN": {"on_each_member's_sign": {"agree": 2, "disagree": 0}, "on_each_pair's_order": {"agree": 1, "disagree": 0}, "mean_difference": -0.008, "mean_absolute_difference_as_percent_of_the_mean_size": 0.8, "mean_absolute_difference_in_changes_between_members_as_percent_of_their_mean_size": 5.6}}}, {"quantity": "the electrons' optical mass, in free electron masses", "methods_and_checks": ["Plane-wave PAW calculations in VASP 6.6.1 (our patched build) of ordered supercells with the undoped lattice, on r²SCAN's structures (with rVV10 in a layered host), with no spin–orbit coupling. Our own script unfolds their bands onto the host's. The masses missed our check against measured plasma energies: for 10 pairs of host and dopant, HSE06's median error was 32%, and the meta-GGAs' 19 to 34%. In HSE06, Mo in In₂O₃ got no mass, and counts as a miss. P in Ge was within 1%, Sn in In₂O₃ about 10% too light, C in GaAs 45% too heavy, and Nb in SrTiO₃ 65% too light. Two labs' masses for Al in ZnO themselves differ by a factor of 1.8. Between two shapes of cell, for 120 donors and acceptors in r²SCAN, the dopant's effect on the Fermi level differed by a median of 0.006 eV (2% of its depth), and for one in ten by over 0.04 eV (9%). Its effect on the mass differed by under 4% of the mass for nine in ten."], "members": [{"member": "1.56% of the O sites (7.7×10²⁰ cm⁻³)", "note": "It takes the site O 8d, beside 3 Zn and 1 Sn. In r²SCAN, TASK and LAK its effect on the Fermi level is uncertain.", "r²SCAN": 0.472, "TASK": 0.522, "LAK": 0.474}, {"member": "3.12% of the O sites (1.5×10²¹ cm⁻³)", "note": "It takes the site O 8d, beside 3 Zn and 1 Sn. In HSE06, r²SCAN, TASK and LAK its effect on the Fermi level is uncertain. In TASK it mixes so much with the band that its mass is rough.", "HSE06": 0.531, "r²SCAN": 0.565, "TASK": 0.633, "LAK": 0.559}], "agreement": {"margin": 0.04, "all methods": {"on_each_member's_sign": {"agree": 2, "disagree": 0}, "on_each_pair's_order": {"agree": 1, "disagree": 0}}, "TASK against r²SCAN": {"on_each_member's_sign": {"agree": 2, "disagree": 0}, "on_each_pair's_order": {"agree": 1, "disagree": 0}, "mean_difference": 0.059, "mean_absolute_difference_as_percent_of_the_mean_size": 11.4, "mean_absolute_difference_in_changes_between_members_as_percent_of_their_mean_size": 19.4}, "LAK against r²SCAN": {"on_each_member's_sign": {"agree": 2, "disagree": 0}, "on_each_pair's_order": {"agree": 1, "disagree": 0}, "mean_difference": -0.002, "mean_absolute_difference_as_percent_of_the_mean_size": 0.8, "mean_absolute_difference_in_changes_between_members_as_percent_of_their_mean_size": 8.6}}}, {"quantity": "the electrons' optical mass over that of the undoped host's rigid bands with as many, less one, in %", "methods_and_checks": ["Plane-wave PAW calculations in VASP 6.6.1 (our patched build) of ordered supercells with the undoped lattice, on r²SCAN's structures (with rVV10 in a layered host), with no spin–orbit coupling. Our own script unfolds their bands onto the host's. Between two shapes of cell, for 120 donors and acceptors in r²SCAN, the dopant's effect on the Fermi level differed by a median of 0.006 eV (2% of its depth), and for one in ten by over 0.04 eV (9%). Its effect on the mass differed by under 4% of the mass for nine in ten."], "members": [{"member": "1.56% of the O sites (7.7×10²⁰ cm⁻³)", "note": "It takes the site O 8d, beside 3 Zn and 1 Sn. In r²SCAN, TASK and LAK its effect on the Fermi level is uncertain.", "r²SCAN": 18.0, "TASK": 26.0, "LAK": 19.0}, {"member": "3.12% of the O sites (1.5×10²¹ cm⁻³)", "note": "It takes the site O 8d, beside 3 Zn and 1 Sn. In HSE06, r²SCAN, TASK and LAK its effect on the Fermi level is uncertain. In TASK it mixes so much with the band that its mass is rough.", "HSE06": 18.0, "r²SCAN": 21.0, "TASK": 31.0, "LAK": 21.0}], "agreement": {"margin": 8.0, "all methods": {"on_each_member's_sign": {"agree": 2, "disagree": 0}, "on_each_pair's_order": {"agree": 0, "disagree": 0, "too_close_to_tell": 1}}, "TASK against r²SCAN": {"on_each_member's_sign": {"agree": 2, "disagree": 0}, "on_each_pair's_order": {"agree": 0, "disagree": 0, "too_close_to_tell": 1}, "mean_difference": 9.0, "mean_absolute_difference_as_percent_of_the_mean_size": 46.2, "mean_absolute_difference_in_changes_between_members_as_percent_of_their_mean_size": null}, "LAK against r²SCAN": {"on_each_member's_sign": {"agree": 2, "disagree": 0}, "on_each_pair's_order": {"agree": 0, "disagree": 0, "too_close_to_tell": 1}, "mean_difference": 0.5, "mean_absolute_difference_as_percent_of_the_mean_size": 2.6, "mean_absolute_difference_in_changes_between_members_as_percent_of_their_mean_size": null}}}, {"quantity": "the rise of the vertical absorption edge with electrons, at the undoped lattice, in eV", "methods_and_checks": ["Plane-wave PAW calculations in VASP 6.6.1 (our patched build) of ordered supercells with the undoped lattice, on r²SCAN's structures (with rVV10 in a layered host), with no spin–orbit coupling. Our own script unfolds their bands onto the host's. None of these functionals has the carriers' dynamical screening, which narrows a real doped crystal's gap, and only the hybrid has part of their exchange. The rise of the absorption edge, or of the Fermi level over the valence edge, missed our check: for 10 donors in oxides and GaN, HSE06's was always above the measured one, by a median of 0.24 eV, or 82%, and the meta-GGAs' by 0.23 to 0.29 eV. It had the right order in 39 of the 41 pairs of one lab's samples that differ by over 0.05 eV."], "members": [{"member": "1.56% of the O sites (7.7×10²⁰ cm⁻³)", "note": "It takes the site O 8d, beside 3 Zn and 1 Sn. In r²SCAN, TASK and LAK its effect on the Fermi level is uncertain.", "r²SCAN": 0.941, "TASK": 0.813, "LAK": 0.92}, {"member": "3.12% of the O sites (1.5×10²¹ cm⁻³)", "note": "It takes the site O 8d, beside 3 Zn and 1 Sn. In HSE06, r²SCAN, TASK and LAK its effect on the Fermi level is uncertain. In TASK it mixes so much with the band that its mass is rough.", "HSE06": 1.256, "r²SCAN": 1.345, "TASK": 1.182, "LAK": 1.332}], "agreement": {"margin": 0.03, "all methods": {"on_each_member's_sign": {"agree": 2, "disagree": 0}, "on_each_pair's_order": {"agree": 1, "disagree": 0}}, "TASK against r²SCAN": {"on_each_member's_sign": {"agree": 2, "disagree": 0}, "on_each_pair's_order": {"agree": 1, "disagree": 0}, "mean_difference": -0.146, "mean_absolute_difference_as_percent_of_the_mean_size": 12.7, "mean_absolute_difference_in_changes_between_members_as_percent_of_their_mean_size": 8.7}, "LAK against r²SCAN": {"on_each_member's_sign": {"agree": 2, "disagree": 0}, "on_each_pair's_order": {"agree": 1, "disagree": 0}, "mean_difference": -0.017, "mean_absolute_difference_as_percent_of_the_mean_size": 1.5, "mean_absolute_difference_in_changes_between_members_as_percent_of_their_mean_size": 2.0}}}, {"quantity": "the lattice's mean linear strain over the dopants' density, in Å³", "methods_and_checks": ["r²SCAN in VASP 6.6.1 (our patched build): the stress of an ordered supercell, relaxed at the undoped lattice, over the host's stiffness. Against measured lattices, for 17 dopants in Si, Ge, diamond, GaAs, GaSb and two oxides, the median error in the strain over the dopants' density was 0.25 Å³, or 9%, with every sign right, which passed our check. In those oxides, Nb's in SrTiO₃ was 1% too large, and Sn's in In₂O₃ 37% too small. It has no layered host."], "members": [{"member": "1.56% of the O sites (7.7×10²⁰ cm⁻³)", "note": "It takes the site O 8d, beside 3 Zn and 1 Sn. In r²SCAN, TASK and LAK its effect on the Fermi level is uncertain.", "r²SCAN": 1.81}, {"member": "3.12% of the O sites (1.5×10²¹ cm⁻³)", "note": "It takes the site O 8d, beside 3 Zn and 1 Sn. In HSE06, r²SCAN, TASK and LAK its effect on the Fermi level is uncertain. In TASK it mixes so much with the band that its mass is rough.", "r²SCAN": 1.65}, {"member": "6.25% of the O sites (3.1×10²¹ cm⁻³)", "note": "It takes the site O 8d, beside 3 Zn and 1 Sn. In HSE06, r²SCAN, TASK and LAK its carriers are neither clearly free nor clearly bound. In r²SCAN a band edge isn't well defined.", "r²SCAN": 1.41}]}]}